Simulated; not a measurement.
{"formula": "AuInS2", "space_group": "Pccm", "property": "Mössbauer parameters", "of": {"nucleus": "197Au"}, "method": {"name": "r²SCAN+rVV10", "program": "dft", "known_error": "Those of linear gold(I) were 11 to 38% too small, and those of square-planar gold(III) up to 1.9 mm/s off, most of all where the measured one is near zero."}, "notes": ["Spin–orbit coupling is left out, which can move the gradients at and beside Au and In. In our tests it moved some heavy elements' by next to nothing, and Bi's in Bi₂Se₃ by over half.", "The remaining notes are on the crystal's structure and ground state.", "The gap in r²SCAN+rVV10 is typically 20 to 30% too narrow, by our tests."], "values": {"sites": {"Au": {"isomer_shift_mm_per_s": null, "quadrupole_splitting_mm_per_s": -5.41, "Vzz_1e21_V_per_m2": -51.0, "asymmetry": 0.02, "Vzz_axis": "towards a neighbouring S"}}}, "structure": {"cell": {"a": 4.32, "b": 6.647, "c": 6.628}, "sites": [["Au", "2a", 0, 0, 0], ["In", "2g", 0, 0.5, 0.25], ["S", "4q", 0.2929, 0.2898, 0]], "relaxed_in": "r²SCAN+rVV10", "starting_structure": "a calculated one from the Alexandria database"}, "ground_state": {"method": "r²SCAN+rVV10", "program": "dft", "energy_above_hull_meV_per_atom": 34, "magnetic_order": "none"}, "notes_on_the_results": {"notes": ["The parameters are for atoms at rest. Velocities are for the γ ray of 77.3 keV. The splitting has the sign of eQVzz, for the ground level's tabulated quadrupole moment Q of +547 mb (Stone, IAEA, INDC(NDS)-0833, 2021).", "At Au the isomer shift comes out as +2.06 mm/s.", "By Löwdin's projections in the DFT code, Au's d orbitals hold 9.69 electrons, and dxy + dx²−y² − (dxz + dyz)/2 − dz² is +0.24, with z along the axis of Vzz. These counts move charge from anions to cations, so they compare only between sites with like neighbours, and to about 0.03 electron. A positive imbalance makes Vzz more positive, but uneven p orbitals, which aren't counted, often outweigh it.", "The isomer shift is against a source in Pt, from the density at the nucleus by a straight line that is fitted to the measured shifts of 12 sites. It misses those by nearly a fifth of their range, so the shift isn't given as a value.", "The remaining notes are on the crystal's structure and ground state.", "The crystal lies 34 meV per atom above another structure of this formula, one from OQMD in space group R-3m."]}, "run_times": {"this_property": ["r²SCAN+rVV10 single point with electric field gradients (8 atoms, 192 k-points): 26 s on 4 vCPUs (Intel Xeon).", "r²SCAN+rVV10 single point (8 atoms, 192 k-points): 18 s on 4 vCPUs (AMD EPYC).", "Together these used 2.9 vCPU-minutes."]}}